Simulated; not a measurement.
{"formula": "Ir2B", "space_group": "Fdd2", "property": "optical response and colour of a metal", "method": {"name": "r²SCAN", "program": "dft", "known_error": "In our tests on 21 metals, its reflectance near 633 nm missed the measured one by 4 percentage points in the median, but by 19 to 28 in copper, TiN and AuAl₂, and in an earlier test by 38 in VN."}, "notes": ["The spectrum is that of independent particles, without local fields or spin–orbit coupling. The free electrons' damping isn't calculated, but taken as 0.1 eV. The transitions between bands are smeared by 0.1 eV, and their lifetimes, which would smooth peaks and dips, are left out.", "A reflectance is a flat surface's at normal incidence, and the colour is that of its mirror reflection in daylight. They and ε are means over polarisations. The film is free-standing and has that mean ε, and the sunlight is AM1.5G. The sphere is far smaller than the wavelength, and a value for a range is a mean over photon energy.", "The lowest plasmon is taken as the first energy at which ε₁ rises through zero with an ε₂ under 2, or under 5 if that zero is sharp."], "caution": "The crystal's structure or ground state is in some doubt; see the notes after the results.", "structure": {"cell": {"a": 8.612, "b": 10.273, "c": 6.616}, "sites": [["Ir", "16b", 0.0158, 0.1307, 0], ["Ir", "16b", 0.0651, 0.1145, 0.5737], ["B", "16b", 0.0475, 0.2263, 0.2825]], "relaxed_in": "r²SCAN", "starting_structure": "a calculated one from the Alexandria database"}, "values": {"unscreened_plasma_energy_of_free_electrons_eV": 3.03, "least_unscreened_plasma_energy_over_polarisations_eV": 2.76, "polarisation_of_plasmon_and_onset": "along a", "lowest_plasmon_eV": null, "interband_onset_eV": null, "reflectance_percent": {"450 nm": 51, "550 nm": 55, "633 nm": 56, "650 nm": 57}, "permittivity_at_633_nm": {"ε1": -0.03, "ε2": 23}, "interband_ε2": {"0.5 eV": 105, "0.75 eV": 80, "1 eV": 52, "1.25 eV": 40, "1.5 eV": 29, "2 eV": 23, "3 eV": 17, "5 eV": 11}, "plasmonic_quality_−ε1/ε2_at_633_nm": 0.0, "colour_CIELAB": {"L*": 79, "a*": -1, "b*": 4, "C*": 4}, "sunlight_absorbed_by_an_opaque_piece_percent": 38, "daylight_through_a_10_nm_film_percent": 20, "width_of_hyperbolic_range_eV": 0.0, "absorption_of_a_small_sphere_in_water_um2_per_um3": {"400 to 700 nm": 13, "700 to 1350 nm": 4.2}, "mean_interband_ε2_from_800_to_2500_nm": 58}, "ground_state": {"method": "r²SCAN", "program": "dft", "energy_above_hull_meV_per_atom": 86, "magnetic_order": "none"}, "notes_on_the_results": {"notes": ["The free electrons' plasma energy is 3.03 eV (3.4 along a, 2.8 along b and 2.9 along c). The plasmon is given for light polarised along a, where the crystal conducts best. That polarisation's ε₁ first rises through zero at 3.51 eV, but with an ε₂ of 14 that is too damped to count as a plasmon. That polarisation has no plasmon up to 24 eV.", "For light polarised along a, the ε₂ of the transitions between bands is already over 1 at 0.3 eV, the lowest energy that is looked at, so no onset is given.", "At 633 nm, by axis, ε is −1.5 + 22i along a, 0.28 + 22i along b and 1.2 + 26i along c.", "The absorption of a small sphere of it in water has no strong, clear peak between 0.5 and 5 eV, but rises to 44 μm² per μm³ by 5 eV. The sphere's plasmon needs ε₁ near −3.5 and a small ε₂.", "From 1.78 eV to 3.51 eV, ε₁ is negative for one polarisation and positive for another, and that is the widest of several such stretches. But to count as hyperbolic it has to be larger in size than ε₂ in both, and no such range is 0.05 eV wide. Within that stretch it comes nearest at 3.07 eV, where ε is −0.06 + 16i along a, 2.4 + 16i along b and −2.7 + 18i along c.", "The remaining notes are on the crystal's structure and ground state.", "The crystal lies 86 meV per atom above another structure of this formula, one from our own calculations in space group P2_1/m."]}, "run_times": {"this_property": ["r²SCAN single point with independent-particle optics (12 atoms, 8×8×8 k-mesh, 164 bands, k·p interpolation between the k-points): 3.0 min on 4 vCPUs (AMD EPYC)."]}}